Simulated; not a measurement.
{"formula": "Ag2Al2SeS3", "space_group": "C2", "property": "self-trapping of a carrier as a small polaron", "of": {"carrier": "electron"}, "method": {"name": "r²SCAN supercell at one k-point, searched from several distortions in PBEsol, with the carrier's self-interaction avoided by taking its energy from an orbital of the distorted, neutral cell and its forces from a run with a twentieth of it, and corrected for the cell's size", "program": "VASP 6.6.1, with our DFT code for the permittivities, and pydefect 0.10.1 for the correction", "known_error": "In 34 cases in oxides and halides, of which only three were free holes, it agreed with measurement on whether a carrier traps itself."}, "notes": ["A starting distortion around a single atom was calculated for Ag and Al, and for no other element.", "Only a few of the crystal's bonds and sites were distorted, so a trap elsewhere isn't ruled out.", "The remaining notes are on the crystal's structure and ground state.", "r²SCAN puts Cu's and Ag's filled d levels too high, so such a compound's gap is typically 0.6 to 1.1 eV too narrow, and can close."], "values": {"trapping_energy_eV": 0.0}, "structure": {"cell": {"a": 11.923, "b": 5.751, "c": 5.847, "beta": 118.53}, "sites": [["Ag", "4c", 0.1339, 0, 0.871], ["Al", "4c", 0.127, 0.5177, 0.3822], ["Se", "2a", 0, 0.2957, 0], ["S", "2b", 0, 0.7198, 0.5], ["S", "4c", 0.2508, 0.267, 0.7026]], "relaxed_in": "r²SCAN", "starting_structure": "a calculated one from the Open Quantum Materials Database"}, "ground_state": {"method": "r²SCAN", "program": "our DFT code", "energy_above_hull_meV_per_atom": 3, "magnetic_order": "none"}, "notes_on_the_results": {"notes": ["The supercell has 48 atoms, and its images lie 10.5 Å apart. In that cell, at one mean-value k-point, away from Γ, VASP relaxed three starting distortions with PBEsol, in which none bound the electron, and then the likeliest of them with r²SCAN. In r²SCAN, at that k-point, the undistorted cell's lowest empty orbital is 42% on S, 34% on Ag, 12% on Se and 12% on Al, counting only what lies within spheres about the atoms, which would miss much of it if it is s-like.", "No self-trapped electron was found. Held on and around one Ag (one with 3 S and 1 Se neighbours), it costs 0.72 eV more than a free electron at the conduction-band bottom, and is on the verge of spreading out. So the trapping energy is given as 0. A large polaron, wider than the cell, isn't ruled out."]}, "run_times": {"this_property": ["Our DFT code, r²SCAN single point (8 atoms, 60 k-points): 9 s on 4 vCPUs (AMD EPYC).", "Our DFT code, r²SCAN DFPT Γ-point phonons, permittivity and Born charges with their ground state (8 atoms, 96 k-points, further k-points of its own for the field's response): 37 s on 16 vCPUs (AMD EPYC).", "pydefect, finite-size charge corrections: 4 s on 4 vCPUs (AMD EPYC)."]}}